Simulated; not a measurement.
{"formula": "La3Ir2Sn4", "space_group": "C2/m", "property": "Mössbauer parameters", "of": {"nucleus": "193Ir"}, "method": {"name": "r²SCAN", "program": "dft", "known_error": "These runs use's own PAW data, which differ from the ground state's."}, "notes": ["Spin–orbit coupling is left out, which can move the gradients at and beside Ir and Sn. In our tests it moved some heavy elements' by next to nothing, and Bi's in Bi₂Se₃ by over half."], "values": {"sites": {"Ir": {"isomer_shift_mm_per_s": -0.54, "quadrupole_splitting_mm_per_s": 2.06, "Vzz_1e21_V_per_m2": 12.5, "asymmetry": 0.64, "Vzz_axis": "towards a neighbouring Sn"}}}, "structure": {"cell": {"a": 11.909, "b": 4.627, "c": 8.937, "beta": 106.56}, "sites": [["La", "2a", 0, 0, 0], ["La", "4i", 0.3724, 0, 0.313], ["Ir", "4i", 0.2987, 0, 0.6214], ["Sn", "4i", 0.095, 0, 0.392], ["Sn", "4i", 0.2948, 0, 0.9206]], "relaxed_in": "r²SCAN", "starting_structure": "a calculated one from the Alexandria database"}, "ground_state": {"method": "r²SCAN", "program": "dft", "energy_above_hull_meV_per_atom": 62, "magnetic_order": "none"}, "notes_on_the_results": {"notes": ["The parameters are for atoms at rest. Velocities are for the γ ray of 73 keV. The splitting has the sign of eQVzz, for the ground level's tabulated quadrupole moment Q of +751 mb (Stone, IAEA, INDC(NDS)-0833, 2021).", "By Löwdin's projections in the DFT code, Ir's d orbitals hold 8.13 electrons, and dxy + dx²−y² − (dxz + dyz)/2 − dz² is +0.08, with z along the axis of Vzz. These counts move charge from anions to cations, so they compare only between sites with like neighbours, and to about 0.03 electron. A positive imbalance makes Vzz more positive, but uneven p orbitals, which aren't counted, often outweigh it.", "The isomer shift is against Ir metal, from the density at the nucleus by a straight line that is fitted to the measured shifts of 7 sites. So few sites make the known error itself unsure, and five of them are complex ions, which we calculated in salts of our own choice."]}, "run_times": {"this_property": ["r²SCAN single point with electric field gradients (9 atoms, 1,728 k-points): 1.9 min on 16 vCPUs (Intel Xeon).", "r²SCAN single point with electric field gradients on a coarser k-mesh as a check (9 atoms, 810 k-points): 7.0 min on 4 vCPUs (Intel Xeon).", "r²SCAN single point (9 atoms, 450 k-points): 19 s on 16 vCPUs (AMD EPYC).", "Together these used 63 vCPU-minutes."]}}